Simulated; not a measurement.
{"formula": "Cs2MnCl2F2", "space_group": "I4/mmm", "property": "band gap", "method": {"name": "HSE06, without phonons or spin–orbit coupling", "program": "dft"}, "notes": ["Whether the gap is direct is judged in the zone of the magnetic cell, which is twice as large as the crystal's primitive cell and folds its bands.", "Excitations within a partly filled d shell can absorb light far below this gap.", "The remaining notes are on the crystal's structure and ground state.", "r²SCAN+U+rVV10 can choose the wrong magnetic order, or give one to a crystal that really has none."], "structure": {"cell": {"a": 4.641, "c": 16.025}, "sites": [["Cs", "4e", 0, 0, 0.3728], ["Mn", "2a", 0, 0, 0], ["Cl", "4e", 0, 0, 0.1539], ["F", "4c", 0, 0.5, 0]], "relaxed_in": "r²SCAN+U+rVV10 (U = 1.7 eV on Mn)", "starting_structure": "a calculated one from the Alexandria database"}, "values": {"band_gap_eV": 5.79, "gap_type": "indirect", "least_direct_gap_eV": 5.89, "sizes_of_the_largest_moments_within_atomic_spheres_μB": {"Mn": 4.42}}, "ground_state": {"method": "r²SCAN+U+rVV10", "program": "dft", "energy_above_hull_meV_per_atom": 65, "band_gap_eV": 4.88, "magnetic_order": "antiferromagnetic"}, "notes_on_the_results": {"on_the_method": {"known_error": "We have no test on such salts of divalent manganese, and in our tests on ten ionic halides without moments, to which it gave 4 to 6 eV, HSE06 was 1.1 to 2.6 eV narrower than the measured band gap."}}, "run_times": {"this_property": ["HSE06 single point with band energies (14 atoms, 3×3×3 k-mesh, bands at 5 k-points, spin-polarised): 12 s on 16 vCPUs (AMD EPYC)."]}}